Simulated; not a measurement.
{"formula": "ZrPtGe", "space_group": "F-43m", "property": "dielectric response", "method": {"name": "r²SCAN perturbation theory, at 0 K", "program": "dft", "known_error": "In our tests against measurements, in r²SCAN, electronic permittivities over 5, in transition metals' compounds, were typically 16% too high (12 crystals), and static ones under 20 in those compounds were 13% off (10, mostly measured at room temperature)."}, "notes": ["In our tests on crystals that have gaps under 1.5 eV and no Pb or Bi, the electronic permittivity was up to 40% off.", "The indices and the reflectance, at normal incidence, hold well below the gap and above the vibrations, and the polarisability is by Clausius and Mossotti's relation.", "The listed frequencies are harmonic, at Γ and transverse, with each degenerate set given once. Stability away from Γ wasn't calculated.", "The static permittivity is for a cell that keeps its shape, so it leaves out any part from a piezoelectric strain.", "The values leave out spin–orbit coupling.", "The remaining notes are on the crystal's structure and ground state.", "In an intermetallic compound, boride, carbide or silicide of a transition metal, the gap in r²SCAN can be too wide as well as too narrow.", "With spin–orbit coupling a gap in r²SCAN is usually too narrow, so it needn't be nearer the real one than the gap without."], "caution": "Some of these results are doubtful; see the notes after them.", "values": {"static_permittivity": 19.5, "electronic_permittivity": 15.8, "ionic_permittivity": 3.62, "refractive_index": 3.98, "principal_refractive_indices": [3.98, 3.98, 3.98], "birefringence": 0.0, "reflectance_below_the_gap": 0.358, "electronic_polarisability_Å3_per_formula_unit": 11.7, "static_permittivity_tensor": [[19.5, 0, 0], [0, 19.5, 0], [0, 0, 19.5]], "electronic_permittivity_tensor": [[15.8, 0, 0], [0, 15.8, 0], [0, 0, 15.8]], "born_charges_e": [{"site": "Zr", "mean": 2.6}, {"site": "Pt", "mean": -3.71}, {"site": "Ge", "mean": 1.1}], "infrared_active_frequencies_cm-1": [174, 211], "permittivity_that_each_adds": [1.85, 1.77], "other_optical_frequencies_cm-1": [], "highest_polar_longitudinal_frequency_cm-1": 225}, "structure": {"cell": {"a": 6.17}, "sites": [["Zr", "4a", 0, 0, 0], ["Pt", "4c", 0.25, 0.25, 0.25], ["Ge", "4b", 0.5, 0.5, 0.5]], "relaxed_in": "r²SCAN", "starting_structure": "a calculated one from the Alexandria database"}, "ground_state": {"method": "r²SCAN", "program": "dft", "energy_above_hull_meV_per_atom": 0, "magnetic_order": "none"}, "notes_on_the_results": {"notes": ["The k-mesh may be coarse for the vibrations. It wasn't refined further, since a small error in their forces would change the static permittivity by under 4%.", "Of the 3.62 that the ions add to the mean permittivity, 1.85 comes from the vibration at 174 cm⁻¹ (kinetic energy 71% Ge and 29% Pt) and 1.77 from that at 211 cm⁻¹ (75% Zr and 17% Pt). The polar vibrations' mean frequency, weighted by what each adds and taken over inverse squares, is 190 cm⁻¹.", "The lowest optical vibration's kinetic energy is 71% Ge and 29% Pt, and the highest one's 75% Zr and 17% Pt."]}, "run_times": {"this_property": ["r²SCAN DFPT Γ-point phonons, permittivity and Born charges with their ground state (3 atoms, 6×6×6 k-mesh, further k-points of its own for the field's response): 23 s on 4 vCPUs (Intel Xeon)."]}}